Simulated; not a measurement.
{"formula": "AgCoInF6", "space_group": "P-31c", "property": "band gap and magnetic moments under pressure", "method": {"name": "r²SCAN+U (U = 2.3 eV on Co), from cells of slightly less and more volume with the shape and atoms relaxed, at 0 K", "program": "dft", "known_error": "In our tests of r²SCAN on nine mostly stiff crystals without moments, the gap's dE/d ln V was on average 1.0 eV from the measured one and its dE/dP 7 meV per GPa, though a soft crystal's error per GPa can be many times that, and those tests say nothing of a magnet's slopes."}, "notes": ["The remaining notes are on the crystal's structure and ground state.", "In our tests on five chlorides and bromides, the gap in r²SCAN with a U was up to 1.5 eV too narrow. We have tested no fluoride, whose gap may be several eV too narrow.", "r²SCAN+U can choose the wrong magnetic order, or give one to a crystal that really has none."], "caution": "The crystal's structure or ground state is in some doubt; see the notes after the results.", "values": {"gap_slope_with_pressure_meV_per_GPa": -95.7, "gap_slope_with_log_volume_eV": 3.92, "least_direct_gap_slope_with_log_volume_eV": 3.99, "log_moment_slope_with_log_volume": 0.0, "hydrostatic_bulk_modulus_GPa": 41.0}, "structure": {"cell": {"a": 5.545, "c": 9.928}, "sites": [["Ag", "2b", 0, 0, 0], ["Co", "2c", "1/3", "2/3", 0.25], ["In", "2d", "2/3", "1/3", 0.25], ["F", "12i", 0.0051, 0.3668, 0.1417]], "relaxed_in": "r²SCAN+U (U = 2.3 eV on Co)", "starting_structure": "a calculated one from the Alexandria database"}, "ground_state": {"method": "r²SCAN+U", "program": "dft", "energy_above_hull_meV_per_atom": 43, "band_gap_eV": 2.07, "magnetic_order": "ferromagnetic", "kind_of_order_is_decided_in_this_method": false}, "notes_on_the_results": {"notes": ["With 2% less and more volume (steps of 0.02 in ln V), and the shape and atoms relaxed, in the same magnetic order, the pressure changes by +0.85 and −0.78 GPa, which is a bulk modulus of 41.0 GPa. Each 1% of volume changes a by 0.01% and c by 0.97%.", "The r²SCAN+U gap changes by −77 meV when squeezed and by +80 meV when stretched, so dE/d ln V is 3.92 eV and dE/dP is −95.7 meV per GPa.", "The least direct gap changes by −77 meV when squeezed and by +83 meV when stretched, so its dE/d ln V is 3.99 eV and its dE/dP is −97.3 meV per GPa.", "The integral of the spin density's size, which is 0.34 μB per atom, changes by 0.00% when squeezed and by 0.00% when stretched, so d ln m/d ln V is 0.00. The net moment doesn't change.", "The remaining notes are on the crystal's structure and ground state.", "The magnetic order is undecided, since the lowest states are too close to rank with confidence."]}, "run_times": {"this_property": ["r²SCAN+U relaxation in a fixed cell, 5 runs (18 atoms, 196 k-points, spin-polarised): from 15 s (1 step) to 31 s (4 steps) on 16 vCPUs (AMD EPYC), summing to 1.8 min.", "r²SCAN+U single point with band energies, 3 runs (18 atoms, 196 k-points, bands at 30 k-points, spin-polarised): 14 to 19 s each on 16 vCPUs (AMD EPYC), summing to 51 s.", "Together these used 42 vCPU-minutes."]}}